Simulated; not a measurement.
{"series": "recombinative desorption, as the site changes (reaction: H* + Br* → HBr(g); crystal: Ge; face: (001)-2×1; cover of the other sites: H; site's atoms: Ge and Sn)", "what_changes": "the site", "about": "These values are gathered from the members' own records, and the series may have further members that aren't given here. A pair of members is compared in the methods that have both. The methods disagree on it if two put it in opposite orders, each by more than any stated margin, and it's otherwise too close to tell if one is within that margin. Signs are counted likewise. A percentage is null where the mean size is within the margin. Agreement between methods doesn't show that they're right.", "quantities": [{"quantity": "the largest rise on the whole way from the reactants to the products, any desorption included, in eV", "methods_and_checks": ["Plane-wave PAW DFT on slabs in the DFT code, with no zero-point terms. A learned potential proposed the structures, r²SCAN+rVV10 converged them, and any other method is a single point on those. This sort of step missed our check against measurements. Against 6 measured barriers to the desorption of H₂ from Si, Ge and diamond, and of HCl and HBr from Ge, with zero-point terms added and the lowest of our mechanisms for each, r²SCAN+rVV10 was off by 0.33 eV on average (15% of their mean size), and too high in 4. On the same structures the error was 0.34 eV (15%) in HSE06-D3(BJ), 0.43 eV (19%) in rev-vdW-DF2, 0.49 eV (21%) in RPBE. Of 8 differences over 0.3 eV between those cases, r²SCAN+rVV10 had the right sign in 8, and was off by 0.63 eV (39%) on average. Most of the references rest on desorption peaks with an assumed prefactor, and are uncertain by about 15%. The largest misses, on diamond, are each for one mechanism. RPBE has no dispersion term, so can put a state that dispersion binds, as it does a large adsorbed molecule, far too high. The methods' agreement is therefore also counted without it. A value “on a cluster” is a hybrid's on the slab, corrected to the named method on a cluster that is cut from it, and so isn't independent of that hybrid's."], "members": [{"member": "at neighbouring atoms of two dimers in one row (Ge–H and Sn–Br)", "note": "No saddle was found.", "r²SCAN+rVV10": 2.36, "HSE06-D3(BJ)": 2.39, "rev-vdW-DF2": 1.9, "RPBE": 1.94, "ωB97M-V on a cluster": 2.47}, {"member": "at the two atoms of one dimer (Ge–H and Sn–Br)", "note": "No saddle was found.", "r²SCAN+rVV10": 2.17, "HSE06-D3(BJ)": 2.17, "rev-vdW-DF2": 1.74, "RPBE": 1.47, "ωB97M-V on a cluster": 2.24}], "agreement": {"margin": 0.03, "all methods but RPBE and ωB97M-V on a cluster": {"on_each_member's_sign": {"agree": 2, "disagree": 0}, "on_each_pair's_order": {"agree": 1, "disagree": 0}}, "all methods": {"on_each_member's_sign": {"agree": 2, "disagree": 0}, "on_each_pair's_order": {"agree": 1, "disagree": 0}}, "HSE06-D3(BJ) against r²SCAN+rVV10": {"on_each_member's_sign": {"agree": 2, "disagree": 0}, "on_each_pair's_order": {"agree": 1, "disagree": 0}, "mean_difference": 0.015, "mean_absolute_difference_as_percent_of_the_mean_size": 0.7, "mean_absolute_difference_in_changes_between_members_as_percent_of_their_mean_size": 15.8}, "rev-vdW-DF2 against r²SCAN+rVV10": {"on_each_member's_sign": {"agree": 2, "disagree": 0}, "on_each_pair's_order": {"agree": 1, "disagree": 0}, "mean_difference": -0.445, "mean_absolute_difference_as_percent_of_the_mean_size": 19.6, "mean_absolute_difference_in_changes_between_members_as_percent_of_their_mean_size": 15.8}, "RPBE against r²SCAN+rVV10": {"on_each_member's_sign": {"agree": 2, "disagree": 0}, "on_each_pair's_order": {"agree": 1, "disagree": 0}, "mean_difference": -0.56, "mean_absolute_difference_as_percent_of_the_mean_size": 24.7, "mean_absolute_difference_in_changes_between_members_as_percent_of_their_mean_size": 147.4}, "ωB97M-V on a cluster against r²SCAN+rVV10": {"on_each_member's_sign": {"agree": 2, "disagree": 0}, "on_each_pair's_order": {"agree": 1, "disagree": 0}, "mean_difference": 0.09, "mean_absolute_difference_as_percent_of_the_mean_size": 4.0, "mean_absolute_difference_in_changes_between_members_as_percent_of_their_mean_size": 21.1}}}, {"quantity": "the reaction energy, in eV", "methods_and_checks": ["Plane-wave PAW DFT on slabs in the DFT code, with no zero-point terms. A learned potential proposed the structures, r²SCAN+rVV10 converged them, and any other method is a single point on those. This sort of step missed our check against measurements. Against 6 measured barriers to the desorption of H₂ from Si, Ge and diamond, and of HCl and HBr from Ge, with zero-point terms added and the lowest of our mechanisms for each, r²SCAN+rVV10 was off by 0.33 eV on average (15% of their mean size), and too high in 4. On the same structures the error was 0.34 eV (15%) in HSE06-D3(BJ), 0.43 eV (19%) in rev-vdW-DF2, 0.49 eV (21%) in RPBE. Of 8 differences over 0.3 eV between those cases, r²SCAN+rVV10 had the right sign in 8, and was off by 0.63 eV (39%) on average. Most of the references rest on desorption peaks with an assumed prefactor, and are uncertain by about 15%. The largest misses, on diamond, are each for one mechanism. RPBE has no dispersion term, so can put a state that dispersion binds, as it does a large adsorbed molecule, far too high. The methods' agreement is therefore also counted without it. A value “on a cluster” is a hybrid's on the slab, corrected to the named method on a cluster that is cut from it, and so isn't independent of that hybrid's."], "members": [{"member": "at neighbouring atoms of two dimers in one row (Ge–H and Sn–Br)", "r²SCAN+rVV10": 2.36, "HSE06-D3(BJ)": 2.39, "rev-vdW-DF2": 1.9, "RPBE": 1.64, "ωB97M-V on a cluster": 2.47}, {"member": "at the two atoms of one dimer (Ge–H and Sn–Br)", "r²SCAN+rVV10": 2.17, "HSE06-D3(BJ)": 2.17, "rev-vdW-DF2": 1.74, "RPBE": 1.47, "ωB97M-V on a cluster": 2.24}], "agreement": {"margin": 0.03, "all methods but RPBE and ωB97M-V on a cluster": {"on_each_member's_sign": {"agree": 2, "disagree": 0}, "on_each_pair's_order": {"agree": 1, "disagree": 0}}, "all methods": {"on_each_member's_sign": {"agree": 2, "disagree": 0}, "on_each_pair's_order": {"agree": 1, "disagree": 0}}, "HSE06-D3(BJ) against r²SCAN+rVV10": {"on_each_member's_sign": {"agree": 2, "disagree": 0}, "on_each_pair's_order": {"agree": 1, "disagree": 0}, "mean_difference": 0.015, "mean_absolute_difference_as_percent_of_the_mean_size": 0.7, "mean_absolute_difference_in_changes_between_members_as_percent_of_their_mean_size": 15.8}, "rev-vdW-DF2 against r²SCAN+rVV10": {"on_each_member's_sign": {"agree": 2, "disagree": 0}, "on_each_pair's_order": {"agree": 1, "disagree": 0}, "mean_difference": -0.445, "mean_absolute_difference_as_percent_of_the_mean_size": 19.6, "mean_absolute_difference_in_changes_between_members_as_percent_of_their_mean_size": 15.8}, "RPBE against r²SCAN+rVV10": {"on_each_member's_sign": {"agree": 2, "disagree": 0}, "on_each_pair's_order": {"agree": 1, "disagree": 0}, "mean_difference": -0.71, "mean_absolute_difference_as_percent_of_the_mean_size": 31.3, "mean_absolute_difference_in_changes_between_members_as_percent_of_their_mean_size": 10.5}, "ωB97M-V on a cluster against r²SCAN+rVV10": {"on_each_member's_sign": {"agree": 2, "disagree": 0}, "on_each_pair's_order": {"agree": 1, "disagree": 0}, "mean_difference": 0.09, "mean_absolute_difference_as_percent_of_the_mean_size": 4.0, "mean_absolute_difference_in_changes_between_members_as_percent_of_their_mean_size": 21.1}}}]}